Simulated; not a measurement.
{"formula": "Cd2ScNbO6", "space_group": "P2_1/c", "property": "band gap", "method": {"name": "HSE06, without phonons or spin–orbit coupling, but for the values that name the coupling", "program": "dft"}, "values": {"band_gap_eV": 4.26, "gap_type": "direct", "valence_top_at": "Γ", "conduction_bottom_at": "Γ", "least_direct_gap_eV": 4.26, "band_gap_with_spin_orbit_eV": 4.26}, "structure": {"cell": {"a": 5.434, "b": 5.593, "c": 9.554, "beta": 124.52}, "sites": [["Cd", "4e", 0.2605, 0.0459, 0.7501], ["Sc", "2a", 0, 0, 0], ["Nb", "2d", 0.5, 0, 0.5], ["O", "4e", 0.1515, 0.044, 0.2572], ["O", "4e", 0.2541, 0.6893, 0.0536], ["O", "4e", 0.3746, 0.2031, 0.0588]], "relaxed_in": "r²SCAN", "starting_structure": "a calculated one from the Alexandria database"}, "ground_state": {"method": "r²SCAN", "program": "dft", "energy_above_hull_meV_per_atom": 5, "band_gap_eV": 3.3, "magnetic_order": "none"}, "notes_on_the_results": {"notes": ["Spin–orbit coupling doesn't change the gap in r²SCAN on this structure, and so is taken not to change HSE06's."], "on_the_method": {"known_error": "In our tests on 35 oxides of early transition metals to which it gave over 4 eV, HSE06's gap was always wider than the measured one, mostly an edge of absorption, by 1.0 eV on average."}}, "run_times": {"this_property": ["HSE06 single point with band energies (20 atoms, 24 k-points, bands at 5 k-points): 27 s on 16 vCPUs (Intel Xeon).", "r²SCAN+SOC single point with band energies (20 atoms, 36 k-points, with a search for the band edges over many further k-points): 24 s on 16 vCPUs (Intel Xeon).", "Together these used 14 vCPU-minutes.", "Of these, the runs added for a study of the band edges with spin–orbit coupling (methods run: r²SCAN+SOC) used 6.4 vCPU-minutes.", "A calculation may also rest on runs that weren't added for it."]}}